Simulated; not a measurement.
{"formula": "V2O3(SeO3)2", "space_group": "P2_1/c", "property": "point defect", "of": {"defect": "Si on V's site", "site": ["V", "4e", 0.0385, 0.1688, 0.4253]}, "method": {"name": "r²SCAN+rVV10 supercell at one k-point, searched from several starting structures in PBEsol, relaxed in VASP, given its energies by single points in our DFT code, corrected for its size, and set against HSE06's band edges", "program": "VASP 6.6.1 for the supercells' structures, with our DFT code for their energies, our DFT code for the band edges and the permittivity, and pydefect 0.10.1 for the correction", "known_error": "Twenty-four acceptors' levels were 0.26 eV from measured ones on average, and mostly too deep; formation energies were 0.5 eV off for Schottky and Frenkel pairs, nearly all in halides, and a like calculation of neutral oxygen vacancies was 0.8 eV off. All those tests but the oxygen vacancies' had VASP's energies for the supercells, and not our DFT code's. The cells weren't relaxed again in our DFT code, which would usually change the energies only slightly. A capture's relaxation and emission peak are more sensitive to that."}, "notes": ["Charges from +1 to −1 were calculated, in a supercell of 104 atoms whose images lie 9.9 Å apart. There, at one mean-value k-point, away from Γ, VASP relaxed twelve defect structures with PBEsol, and then, with r²SCAN+rVV10, the best at each charge that the defect held. A relaxation stops, often at its first step in the second functional, once it is predicted to gain under 4 meV more in the first or 8 meV in the second, and that gain is counted. One that runs out of steps may have up to 50 meV left. The size correction (after Kumagai and Oba) uses a static permittivity of 5 to 26 by axis. Of two sites it is on the one that is lowest at a charge of −1, by 0.26 eV in PBEsol. Its other charges were started only there, and on another site its levels may differ.", "O₂ is taken as no richer than at 1000 K and 1 bar, and all else is at 0 K.", "This Si has no valence electron left to give once the defect's charge is −1, so at +1 the further holes are on the host's atoms. Only the nearest neighbours are listed, so longer bonds may be left out. In such a compound of V, HSE06's gap may be too wide as well as too narrow, and the levels' depths err with it. The edges' error also passes into the formation energies of charged states, and of those with a shallow or localised carrier.", "The remaining notes are on the crystal's structure and ground state.", "In our tests on thirteen oxides of pentavalent V, the gap in r²SCAN was from 13% narrower than the measured one to 30% wider, and more often wider."], "caution": "The crystal's structure or ground state is in some doubt; see the notes after the results.", "values": {"host_band_gap_eV": 3.3, "stable_charges": [1, -1], "further_charges_may_be_stable": true, "transition_levels": [{"charges": "+1/-1", "above_valence_band_eV": 1.33, "below_conduction_band_eV": 1.97}], "formation_energy_with_fermi_level_at_valence_band_top_eV": {"+1": null, "0": 2.93, "-1": 4.19}, "formation_energy_with_fermi_level_in_mid_gap_eV": 2.54, "growth_for_these_energies": {"favours_the_defect": "most", "chemical_potentials_from_elements_at_0_K_eV": {"Si": -6.96, "V": -6.14}, "in_equilibrium_with": ["O₂ gas at 1000 K and 1 bar", "solid SeO₂ from the Materials Project", "solid SiO₂ from the Materials Project"]}}, "structure": {"cell": {"a": 7.046, "b": 7.008, "c": 13.91, "beta": 101.2}, "sites": [["V", "4e", 0.0385, 0.1688, 0.4253], ["V", "4e", 0.388, 0.1286, 0.6313], ["Se", "4e", 0.0435, 0.72, 0.3581], ["Se", "4e", 0.4016, 0.6787, 0.6266], ["O", "4e", 0.0643, 0.537, 0.8412], ["O", "4e", 0.0918, 0.6967, 0.4829], ["O", "4e", 0.1708, 0.1707, 0.8932], ["O", "4e", 0.1864, 0.0618, 0.5305], ["O", "4e", 0.2023, 0.7355, 0.1656], ["O", "4e", 0.2025, 0.1924, 0.1654], ["O", "4e", 0.4672, 0.0974, 0.766], ["O", "4e", 0.4717, 0.7281, 0.4073], ["O", "4e", 0.4924, 0.1029, 0.3867]], "relaxed_in": "r²SCAN+rVV10", "starting_structure": "a calculated one from the Materials Project"}, "ground_state": {"method": "r²SCAN+rVV10", "program": "our DFT code", "energy_above_hull_meV_per_atom": 0, "magnetic_order": "none"}, "notes_on_the_results": {"notes": ["Aligned by the mean electrostatic potential, HSE06's valence-band top lies 0.55 eV below r²SCAN+rVV10's, and its conduction-band bottom 0.56 eV above r²SCAN+rVV10's, whose gap is 2.20 eV with the supercell's settings. Unless it is said below, a deep level stays put while those edges move, so its depth changes by that edge's shift.", "The formation energies and levels are from single points in our DFT code with r²SCAN+rVV10, at the same k-point, on the structures that VASP relaxed: the perfect cell's and the defect's at charges of +1, 0 and −1. The elements' energies are our DFT code's too, as the chemical potentials are. The structures, the spins, the orbitals that decide which states count and the relaxation that follows a capture are VASP's. So are r²SCAN's own gap and band edges above, and the energy by which the perfect crystal traps a carrier, which therefore compares only roughly with the energies here.", "The level (+1/−1) takes more than one electron at once, but there the charge 0 lies 0.08 eV higher, so near that a negative U isn't shown.", "At a charge of −1, it has 6 O at 1.74 to 1.91 Å, where V had 4 O at 1.58 to 1.95 Å, and lies 0.5 Å off the site, and one Se atom has moved 0.8 Å towards the defect's site. At a charge of +1, it has 6 O at 1.66 to 1.92 Å, where V had 5 O at 1.58 to 1.97 Å, and lies 0.5 Å off the site, and one O atom has moved 1.1 Å off its site, and two O have formed a bond of 1.50 Å.", "With two or more holes, this defect may have a lower structure than the search found, since two O atoms can then bond, and not every pair was tried. So the values that this is likeliest to change aren't given, and the others are for the structures that were found.", "At one or more charges, the potentials at the distant atoms, on which the correction for the supercell's size is aligned, disagree among themselves. So that correction is unusually uncertain there, and the values that it's likeliest to spoil aren't given.", "The remaining notes are on the crystal's structure and ground state.", "Learned potentials relaxed some other structures of this formula and put them higher, and DFT didn't calculate them, so one may still be lower."]}, "run_times": {"this_property": ["Our DFT code, r²SCAN single point, 2 runs (52 atoms): 10 s (18 k-points) and 24 s (72 k-points) on 16 vCPUs (AMD EPYC).", "Our DFT code, r²SCAN single point with band energies, 3 runs (52 atoms): from 13 s (18 k-points, bands at 5 k-points) to 37 s (18 k-points, bands at 66 k-points) on 16 vCPUs (AMD EPYC), summing to 64 s.", "Our DFT code, HSE06 single point (52 atoms, 18 k-points): 4.8 min on 32 vCPUs (AMD EPYC).", "Our DFT code, r²SCAN DFPT Γ-point phonons, permittivity and Born charges with their ground state (52 atoms, 24 k-points, further k-points of its own for the field's response): 5.8 min on 16 vCPUs (AMD EPYC).", "pydefect, finite-size charge corrections, 13 runs: 2 to 4 s each on 4 vCPUs (AMD EPYC), summing to 38 s.", "Our DFT code, r²SCAN+rVV10 single point, 4 runs (104 atoms, 1 k-point): from 43 s to 3.5 min (spin-polarised) on 4 vCPUs (Intel Xeon), summing to 7.7 min.", "Our DFT code, r²SCAN+rVV10 single point with band energies (52 atoms, 32 k-points, bands at 4 k-points): 68 s on 4 vCPUs (Intel Xeon).", "Its runs, timed or not, include those on the perfect crystal, and any on an element, but not those behind its hull of competing phases."]}}